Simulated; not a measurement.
{"material": "amorphous SiO₂/largely crystalline HfO₂ with an oxide layer of 75% Ti and 25% In", "family": "dipole layers between amorphous silica and largely crystalline hafnia", "design": {"dopant": "In", "codopant": "Ti", "share": 75}, "added_cations_1e14_per_cm2": {"In": 1.81, "Ti": 5.44}, "method": "Learned potentials made this structure. NEP89 quenched the two films, and PET-MAD relaxed them, and then, with every mass set to 25 u, melted the middle of the stack at 5000 K, held it at 3200 K for 4.5 ps, cooled it to 1400 K in 9 ps and then to 100 K, and relaxed it. r²SCAN at 500 eV (PAW, Γ point, dipole correction) then relaxed it for up to 12 steps, towards 0.12 eV/Å. Atoms tagged 0 stayed where the potentials put them, and those tagged 2 moved as one body. The undoped stacks' and crystalline oxides' values were calculated beforehand in the DFT code, with the same PAW files. A threshold shift is the vacuum step of a blank, which is the same stack with a layer of HfO₂, less this stack's.", "check_against_measurements": "This method missed its check: for six elements, differences between mean shifts were 0.32 V off, where 0.25 was allowed and predicting no change gives 0.44. That supports a large change's direction, and not its size. The other quantities are unchecked. No measured shift was compared for In. Measured with Ti alone, in other stacks: about +0.25 V for 1 nm of its oxide (Maeng et al., Applied Physics Letters 96, 082905, 2010).", "limits": "There is no silicon channel, gate metal or fixed charge, and the layer was put at the interface by hand. The potentials have no explicit long-range electrostatics. PET-MAD's energies favour large dipoles more than r²SCAN's do, so it probably exaggerates differences between layers. The slab's free faces can set its gap. The melt's height is fixed by an assumed volume for each oxide, which the added thickness mostly repeats.", "note": "This is one small glass. Its step scatters from glass to glass by 0.6 to 1.2 V, depending on the layer, so only the mean of many is a prediction. A state's shares are as the DFT code divides it among the atoms, and another division would give other shares.", "zero_of_the_shifts": "The blank only adds HfO₂ to HfO₂, which should shift nothing, yet its vacuum step lies 0.26 ± 0.05 V from that of the stack with no layer, for an unknown cause. So the zero of these shifts is unsure by about that much, and those from the blank were mostly more negative than the measured ones. This layer's mean shift is negative from the blank and positive from the stack with no layer, so the calculation doesn't show which way it moves a threshold.", "threshold_shift_of_all_cells_V": {"mean": -0.133, "standard_error": 0.06, "cells": 127, "mean_from_the_stack_with_no_layer": 0.128}, "r2SCAN": {"vacuum_step_hafnia_less_silica_eV": -1.944, "slab_gap_eV": 3.378, "highest_filled_state_shares": {"Si": 0.0, "O": 0.93, "Hf": 0.06, "Ti": 0.0, "In": 0.01}, "lowest_empty_state_shares": {"Si": 0.01, "O": 0.21, "Hf": 0.01, "Ti": 0.76, "In": 0.01}, "threshold_shift_V": 0.703, "largest_force_left_eV_per_angstrom": 0.063, "dopants": {"In": {"effective_coordination_number": 4.58, "oxygen_bond_angstrom": 2.075, "share_of_its_oxygens_on_Si": 0.3, "share_of_its_oxygens_on_Hf": 0.7}, "Ti": {"effective_coordination_number": 3.96, "oxygen_bond_angstrom": 1.834, "share_of_its_oxygens_on_Si": 0.67, "share_of_its_oxygens_on_Hf": 0.14}}, "Si_O_Si_bridges": 35, "oxygens_on_one_Si": 27, "O_O_bonds": 0}, "structure_from_the_learned_potentials": {"cell_angstrom": [10.5, 10.5, 29.0], "elements": "Si Si O O O O Si Si O Si Si Si O O Si O O O O O Si Si Si O Si Si O O Si Si O Si O O O O O Si Si O O O O O O O O O O O Si O Si O O O Si O O O Si O O O O O O O O Si Si O O O O O Hf Hf Hf O O O Hf O O O O O Hf O Hf O Hf O O O O Hf O O Hf O Hf Hf Hf O O Hf Hf O Hf O O O O O Hf O O O O O Hf Hf Hf O Hf O Hf O O O O O O Hf O O O O O Hf O Hf O Ti O Ti In Ti O O O O O Ti O Ti O O In Ti O O O O O", "tags": "11101110100010000010101010011111000100001110011001001010010111100110010111211111121212222121212112221222111211222212111221212112221111222222112111111111111111111111111", "positions_angstrom": [[4.208, 8.526, 12.338], [8.201, 0.966, 9.209], [2.105, 5.791, 9.587], [2.651, 1.291, 7.225], [1.614, 9.509, 13.676], [2.849, 7.896, 19.194], [2.311, 6.308, 19.1], [8.625, 1.405, 6.115], [7.827, 6.587, 12.37], [2.862, 2.906, 7.155], [1.826, 6.92, 8.508], [10.411, 3.842, 6.066], [9.51, 10.47, 15.141], [6.499, 3.457, 7.389], [7.624, 4.631, 7.433], [4.256, 3.054, 6.234], [7.015, 5.874, 6.609], [8.949, 10.359, 5.693], [1.466, 0.166, 10.176], [7.37, 8.236, 5.567], [9.893, 1.005, 16.423], [3.783, 0.12, 7.262], [2.408, 4.23, 9.894], [3.461, 9.398, 6.231], [0.1, 10.343, 11.027], [7.291, 8.768, 8.773], [8.755, 1.414, 7.759], [0.346, 4.543, 15.554], [10.115, 3.974, 16.822], [7.619, 3.896, 10.238], [7.076, 1.076, 13.957], [6.548, 2.497, 14.584], [2.096, 7.242, 5.362], [6.136, 8.044, 7.883], [7.091, 1.838, 5.629], [4.602, 9.25, 13.701], [9.135, 4.276, 6.978], [0.604, 6.722, 5.849], [6.324, 7.329, 6.42], [3.176, 3.6, 8.614], [0.906, 3.635, 10.187], [2.556, 8.65, 16.454], [6.316, 4.291, 11.094], [7.843, 4.937, 8.996], [9.776, 2.42, 5.484], [7.599, 8.118, 10.215], [1.726, 8.318, 9.32], [1.421, 3.504, 6.649], [3.222, 7.095, 7.685], [7.63, 2.32, 9.878], [3.409, 7.758, 6.207], [8.639, 8.682, 7.814], [7.182, 7.935, 11.78], [4.869, 7.239, 5.698], [3.486, 9.414, 11.194], [10.0, 7.893, 5.584], [8.78, 8.806, 6.166], [3.037, 7.332, 12.525], [7.026, 10.352, 9.021], [0.105, 8.815, 11.602], [3.735, 1.776, 15.168], [8.799, 4.183, 11.347], [0.611, 3.398, 13.108], [5.224, 0.85, 7.038], [3.758, 9.966, 8.723], [4.926, 2.58, 14.403], [3.262, 4.081, 11.228], [0.204, 5.249, 5.229], [0.657, 6.54, 7.467], [2.629, 9.587, 9.836], [5.748, 2.313, 6.517], [9.346, 0.275, 10.106], [6.094, 2.452, 20.162], [3.777, 2.818, 19.19], [7.842, 2.486, 23.766], [8.611, 9.691, 19.74], [4.584, 8.931, 15.708], [10.004, 4.317, 19.662], [4.899, 7.54, 19.472], [0.615, 1.684, 15.477], [6.613, 4.044, 18.32], [2.592, 5.99, 23.759], [9.621, 7.875, 19.653], [10.284, 2.489, 23.709], [0.562, 0.648, 17.752], [7.844, 5.984, 23.761], [2.585, 9.49, 23.763], [10.237, 7.741, 21.752], [8.988, 7.738, 23.338], [2.185, 5.877, 17.577], [6.401, 9.486, 22.238], [0.751, 9.599, 20.075], [8.989, 0.735, 23.341], [0.983, 5.942, 19.994], [7.515, 4.232, 21.949], [5.269, 8.646, 17.728], [8.646, 0.464, 17.52], [3.736, 0.737, 23.339], [4.988, 0.736, 21.754], [7.517, 0.733, 21.952], [9.95, 0.722, 19.674], [4.988, 7.735, 21.752], [3.736, 7.739, 23.336], [3.738, 4.238, 23.34], [4.84, 0.884, 19.683], [5.86, 9.477, 20.004], [9.26, 2.577, 16.672], [1.152, 5.991, 22.232], [7.105, 9.529, 18.013], [0.862, 7.194, 14.439], [6.402, 5.985, 22.237], [7.516, 7.737, 21.95], [4.988, 4.236, 21.755], [10.239, 0.737, 21.753], [8.927, 2.546, 19.464], [10.284, 5.99, 23.706], [2.302, 6.591, 15.701], [0.288, 7.988, 18.09], [0.992, 2.302, 20.058], [2.266, 7.741, 21.944], [2.267, 0.74, 21.947], [2.632, 4.851, 14.453], [6.401, 2.483, 22.239], [5.08, 4.372, 19.601], [1.149, 9.49, 22.233], [6.762, 2.46, 16.156], [2.186, 2.207, 18.218], [10.28, 9.49, 23.708], [1.152, 2.489, 22.235], [2.59, 2.49, 23.764], [5.181, 6.069, 18.104], [0.617, 6.026, 12.0], [6.231, 6.075, 20.228], [0.717, 3.67, 18.006], [5.026, 9.486, 23.706], [8.989, 4.234, 23.336], [5.032, 2.486, 23.712], [5.034, 5.99, 23.712], [7.837, 9.486, 23.771], [2.266, 4.239, 21.949], [5.512, 5.508, 13.412], [7.434, 2.313, 17.948], [10.238, 4.235, 21.75], [1.762, 9.298, 18.13], [3.055, 0.377, 18.765], [0.963, 0.563, 13.869], [7.68, 9.109, 12.82], [7.782, 10.022, 14.379], [3.682, 5.314, 12.708], [1.519, 3.398, 14.613], [8.909, 5.954, 19.922], [5.547, 7.865, 11.71], [7.424, 3.652, 13.9], [9.134, 4.908, 17.663], [6.814, 9.374, 15.821], [6.982, 4.978, 12.686], [4.118, 0.395, 15.838], [1.095, 7.695, 12.749], [6.087, 0.832, 18.152], [8.055, 7.788, 18.192], [7.33, 5.925, 18.189], [0.085, 4.355, 11.641], [2.931, 2.669, 16.336], [4.118, 7.041, 15.294], [3.548, 5.718, 19.962], [0.055, 0.818, 12.341], [2.56, 1.751, 13.988]]}, "structure_after_r2SCAN": {"cell_angstrom": [10.5, 10.5, 29.0], "elements": "Si Si O O O O Si Si O Si Si Si O O Si O O O O O Si Si Si O Si Si O O Si Si O Si O O O O O Si Si O O O O O O O O O O O Si O Si O O O Si O O O Si O O O O O O O O Si Si O O O O O Hf Hf Hf O O O Hf O O O O O Hf O Hf O Hf O O O O Hf O O Hf O Hf Hf Hf O O Hf Hf O Hf O O O O O Hf O O O O O Hf Hf Hf O Hf O Hf O O O O O O Hf O O O O O Hf O Hf O Ti O Ti In Ti O O O O O Ti O Ti O O In Ti O O O O O", "tags": "11101110100010000010101010011111000100001110011001001010010111100110010111211111121212222121212112221222111211222212111221212112221111222222112111111111111111111111111", "positions_angstrom": [[4.095, 8.453, 12.31], [8.174, 0.981, 9.193], [2.093, 5.783, 9.58], [2.651, 1.291, 7.225], [1.435, 9.448, 13.711], [2.365, 7.813, 19.183], [1.827, 6.228, 19.086], [8.625, 1.405, 6.115], [7.666, 6.508, 12.352], [2.862, 2.906, 7.155], [1.826, 6.92, 8.508], [10.411, 3.842, 6.066], [9.091, 10.388, 15.129], [6.499, 3.457, 7.389], [7.624, 4.631, 7.433], [4.256, 3.054, 6.234], [7.015, 5.874, 6.609], [8.949, 10.359, 5.693], [1.442, 0.176, 10.159], [7.37, 8.236, 5.567], [9.479, 0.923, 16.388], [3.783, 0.12, 7.262], [2.363, 4.217, 9.883], [3.461, 9.398, 6.231], [0.066, 10.347, 10.979], [7.291, 8.768, 8.773], [8.755, 1.414, 7.759], [-0.115, 4.464, 15.498], [9.651, 3.889, 16.763], [7.545, 3.892, 10.214], [6.65, 0.968, 13.93], [6.168, 2.423, 14.507], [2.096, 7.242, 5.362], [6.136, 8.044, 7.883], [7.091, 1.838, 5.629], [4.499, 9.135, 13.696], [9.135, 4.276, 6.978], [0.604, 6.722, 5.849], [6.324, 7.329, 6.42], [3.176, 3.6, 8.614], [0.841, 3.628, 10.116], [2.15, 8.583, 16.455], [6.198, 4.283, 11.015], [7.843, 4.937, 8.996], [9.776, 2.42, 5.484], [7.545, 8.098, 10.22], [1.71, 8.323, 9.306], [1.421, 3.504, 6.649], [3.222, 7.095, 7.685], [7.573, 2.319, 9.859], [3.409, 7.758, 6.207], [8.639, 8.682, 7.814], [7.047, 7.864, 11.749], [4.869, 7.239, 5.698], [3.414, 9.409, 11.204], [10.0, 7.893, 5.584], [8.78, 8.806, 6.166], [2.888, 7.3, 12.485], [7.026, 10.352, 9.021], [0.027, 8.809, 11.525], [3.384, 1.746, 15.165], [8.685, 4.166, 11.356], [0.379, 3.383, 13.046], [5.224, 0.85, 7.038], [3.758, 9.966, 8.723], [4.543, 2.555, 14.346], [3.14, 4.054, 11.267], [0.204, 5.249, 5.229], [0.657, 6.54, 7.467], [2.608, 9.592, 9.818], [5.748, 2.313, 6.517], [9.327, 0.287, 10.065], [5.575, 2.378, 20.164], [3.286, 2.736, 19.169], [7.307, 2.402, 23.74], [8.132, 9.601, 19.72], [4.205, 8.863, 15.687], [9.523, 4.211, 19.62], [4.419, 7.461, 19.439], [0.243, 1.6, 15.479], [6.116, 3.936, 18.31], [2.057, 5.907, 23.734], [9.137, 7.782, 19.617], [9.748, 2.405, 23.683], [0.116, 0.561, 17.724], [7.309, 5.901, 23.735], [2.05, 9.406, 23.737], [9.702, 7.658, 21.726], [8.453, 7.654, 23.312], [1.704, 5.808, 17.561], [5.866, 9.402, 22.212], [0.266, 9.517, 20.05], [8.454, 0.651, 23.315], [0.487, 5.876, 19.964], [6.98, 4.149, 21.923], [4.824, 8.575, 17.703], [8.226, 0.391, 17.513], [3.2, 0.653, 23.313], [4.452, 0.652, 21.728], [6.982, 0.65, 21.927], [9.462, 0.63, 19.634], [4.453, 7.651, 21.726], [3.2, 7.655, 23.31], [3.203, 4.154, 23.314], [4.372, 0.802, 19.649], [5.358, 9.398, 19.994], [8.822, 2.477, 16.6], [0.617, 5.907, 22.207], [6.666, 9.456, 17.984], [0.571, 7.142, 14.346], [5.867, 5.901, 22.212], [6.981, 7.654, 21.925], [4.452, 4.153, 21.73], [9.704, 0.653, 21.727], [8.445, 2.459, 19.434], [9.749, 5.906, 23.68], [1.904, 6.559, 15.7], [-0.205, 7.938, 18.049], [0.496, 2.233, 20.03], [1.73, 7.658, 21.918], [1.732, 0.657, 21.921], [2.29, 4.788, 14.51], [5.866, 2.399, 22.213], [4.576, 4.278, 19.575], [0.614, 9.407, 22.207], [6.328, 2.412, 16.09], [1.72, 2.122, 18.182], [9.745, 9.407, 23.682], [0.617, 2.406, 22.209], [2.055, 2.406, 23.738], [4.696, 5.991, 18.074], [0.541, 6.005, 11.912], [5.732, 5.99, 20.202], [0.243, 3.581, 17.953], [4.491, 9.402, 23.68], [8.454, 4.151, 23.31], [4.497, 2.402, 23.686], [4.499, 5.906, 23.686], [7.302, 9.403, 23.745], [1.731, 4.156, 21.923], [5.303, 5.494, 13.406], [6.992, 2.249, 17.873], [9.703, 4.152, 21.724], [1.299, 9.214, 18.113], [2.589, 0.297, 18.728], [0.704, 0.473, 13.888], [7.498, 9.029, 12.819], [7.379, 9.927, 14.376], [3.423, 5.263, 12.818], [1.141, 3.361, 14.61], [8.424, 5.844, 19.866], [5.418, 7.79, 11.651], [7.105, 3.52, 13.818], [8.633, 4.783, 17.607], [6.43, 9.29, 15.844], [6.75, 4.926, 12.651], [3.766, 0.337, 15.777], [0.951, 7.676, 12.683], [5.67, 0.768, 18.149], [7.557, 7.692, 18.202], [6.842, 5.821, 18.16], [-0.022, 4.348, 11.545], [2.57, 2.601, 16.346], [3.71, 6.99, 15.239], [3.056, 5.628, 19.944], [-0.051, 0.794, 12.308], [2.204, 1.715, 13.998]]}, "run_times": ["melt and quench of 2 cells with the learned potential PET-MAD, 64 runs (167 atoms): 2,274 to 6,223 s each on 4 vCPUs (AMD EPYC, Intel Xeon).", "r²SCAN relaxation, 128 runs (167 atoms): 106 to 886 s each on 16 vCPUs (AMD EPYC, Intel Xeon).", "HSE06 single point, 4 runs (167 atoms): 436 to 831 s each on 16 vCPUs (AMD EPYC, Intel Xeon)."]}